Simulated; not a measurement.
{"formula": "Pd4AuTe8", "space_group": "R-3m", "property": "electric field gradients and quadrupole couplings", "method": {"name": "r²SCAN+rVV10", "program": "our DFT code", "known_error": "These runs use's own PAW data, which differ from the ground state's."}, "notes": ["The gradients are for atoms at rest. Vzz is the tensor's principal value of largest size. A coupling is the size of eQVzz/h, for the isotope's tabulated quadrupole moment Q (Stone, IAEA, INDC(NDS)-0833, 2021). A site's number counts its element's sites in the structure's order.", "Spin–orbit coupling is left out, which can move the gradients at and beside Au and Te. In our tests it moved some heavy elements' by next to nothing, and Bi's in Bi₂Se₃ by over half."], "caution": "Some of these results are doubtful; see the notes after them.", "values": {"sites": {"Pd1": {"Vzz_1e21_V_per_m2": 1.4, "asymmetry": 0.0, "isotope": "105Pd", "quadrupole_coupling_size_MHz": 22.4, "highest_NQR_line_MHz": 6.72}, "Pd2": {"Vzz_1e21_V_per_m2": 2.0, "asymmetry": 0.96, "isotope": "105Pd", "quadrupole_coupling_size_MHz": 31.8, "highest_NQR_line_MHz": 8.48}, "Au": {"Vzz_1e21_V_per_m2": 2.05, "asymmetry": 0.0, "Vzz_axis": "along c", "isotope": "197Au", "quadrupole_coupling_size_MHz": 27.1, "highest_NQR_line_MHz": 13.5}, "Te1": {"Vzz_1e21_V_per_m2": 3.82, "asymmetry": 0.0}, "Te2": {"Vzz_1e21_V_per_m2": 8.68, "asymmetry": 0.33}}}, "structure": {"cell": {"a": 7.968, "c": 18.821}, "sites": [["Pd", "3a", 0, 0, 0], ["Pd", "9e", 0.5, 0, 0], ["Au", "3b", 0, 0, 0.5], ["Te", "6c", 0, 0, 0.2577], ["Te", "18h", 0.1647, 0.8353, 0.5913]], "relaxed_in": "r²SCAN+rVV10", "starting_structure": "a calculated one from the Alexandria database"}, "ground_state": {"method": "r²SCAN+rVV10", "program": "our DFT code", "energy_above_hull_meV_per_atom": 97, "magnetic_order": "none"}, "notes_on_the_results": {"notes": ["At Au, a coarser mesh of k-points changes the gradient by 13%.", "By Löwdin's projections in our DFT code, Au's d orbitals hold 9.66 electrons, and dxy + dx²−y² − (dxz + dyz)/2 − dz² is +0.01, with z along the axis of Vzz. These counts move charge from anions to cations, so they compare only between sites with like neighbours, and to about 0.03 electron. A positive imbalance makes Vzz more positive, but uneven p orbitals, which aren't counted, often outweigh it.", "The gradient at Pd1 and Pd2 is what is left of large parts that cancel. In our repeats of gradients over 0.3 × 10²¹ V/m² that passed our other checks, our DFT code's and VASP's sizes differed by over a quarter at 3 of 36 sites of Pd.", "The gradient at Au is less sure than the known error says. Those of linear gold(I) were 11 to 38% too small, and those of square-planar gold(III) up to 1.9 mm/s off, most of all where the measured one is near zero.", "At Pd1, Pd2, Te1 and Te2, a coarser mesh of k-points may change the gradient by up to a quarter, or by 0.04 × 10²¹ V/m² where it is small.", "Where the asymmetry is near 1, Vzz's sign and axis say little."]}, "run_times": {"this_property": ["Our DFT code, r²SCAN+rVV10 single point with electric field gradients (13 atoms, 8×8×8 k-mesh): 2.3 min on 4 vCPUs (Intel Xeon).", "Our DFT code, r²SCAN+rVV10 single point with electric field gradients on a coarser k-mesh as a check (13 atoms, 7×7×7 k-mesh): 72 s on 4 vCPUs (Intel Xeon).", "Our DFT code, r²SCAN+rVV10 single point (13 atoms, 7×7×7 k-mesh): 15 s on 16 vCPUs (Intel Xeon).", "Together these used 18 vCPU-minutes."]}}